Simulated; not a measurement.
{"formula": "Ho4Zn5Ge6", "space_group": "Cmc2_1", "property": "orbital make-up of the electronic states", "method": {"name": "r²SCAN, with Löwdin's projections of the states", "program": "our DFT code", "known_error": "In our tests on 61 crystals, our DFT code and VASP agreed within 0.05 eV on a centre and 1 point on a share nine times in ten, but another choice of orbitals often changes a share by 10 to 60% of itself, and typically moves a centre by 0.1 eV, or by 0.3 for an early metal's d and 0.7 for a metal's p."}, "notes": ["Our DFT code projects the states on free atoms' orbitals, made orthogonal by Löwdin's method, and our own script averages over energy, so counts and shares are approximate.", "A shell's centre is the mean energy of the middle 80% of its filled states, over all its element's atoms, and its marks are the means around their 10% and 90% points. Its count includes its share of the bonds, so a formally empty shell has one too.", "In our tests against measurement (in arXiv:1505.05245 and arXiv:2007.11150), r²SCAN put the d states of Zn and Cd 1.6 to 3.2 eV too high.", "Energies are from the Fermi level, and states are counted down to −17 eV. A shell may have gaps between its marks, so its centre is a mean and needn't be a level. Weight in a distant band can pull a mark far out, and the centre too.", "Densities of states are of both spins, and are converged to about 5%, except beside narrow peaks and in dips. Those at the Fermi level are averaged over about 0.1 eV, so beside a steep edge they take in its tail.", "The rest of the states lies in shells that aren't named, such as most elements' outer s, or in no orbital, as between the atoms. Most metals' empty p shells aren't projected on, so their neighbours' counts and shares take in part of that weight.", "The d shell of Ho is wide enough to take in part of the neighbours' states, so its weight in the filled states and at the Fermi level can be too high.", "The remaining notes are on the crystal's structure and ground state.", "Ho is calculated as trivalent, with its 4f electrons held in the core, so their moment and levels are left out. Its PAW file is pslibrary's, regenerated with an added f projector that was set by agreement with VASP."], "structure": {"cell": {"a": 4.193, "b": 18.392, "c": 15.193}, "sites": [["Ho", "4a", 0, 0.0174, 0], ["Ho", "4a", 0, 0.032, 0.2625], ["Ho", "4a", 0, 0.1688, 0.8037], ["Ho", "4a", 0, 0.1758, 0.445], ["Zn", "4a", 0, 0.1509, 0.1268], ["Zn", "4a", 0, 0.3, 0.1249], ["Zn", "4a", 0, 0.3455, 0.7721], ["Zn", "4a", 0, 0.3503, 0.4813], ["Zn", "4a", 0, 0.4341, 0.1846], ["Ge", "4a", 0, 0.1134, 0.618], ["Ge", "4a", 0, 0.2221, 0.9872], ["Ge", "4a", 0, 0.2266, 0.2646], ["Ge", "4a", 0, 0.4313, 0.9048], ["Ge", "4a", 0, 0.4335, 0.6289], ["Ge", "4a", 0, 0.4397, 0.3541]], "relaxed_in": "r²SCAN", "starting_structure": "a calculated one from the Materials Project"}, "values": {"filled_shells": {"Ho 5d": {"electrons_per_atom": 2.3, "centre_eV": -3.21, "lower_mark_eV": -8.7, "upper_mark_eV": -1.0}, "Zn 3d": {"electrons_per_atom": 9.9, "centre_eV": -8.08, "lower_mark_eV": -8.5, "upper_mark_eV": -7.7}, "Ge 4s": {"electrons_per_atom": 1.5, "centre_eV": -9.24, "lower_mark_eV": -10.9, "upper_mark_eV": -4.7}, "Ge 4p": {"electrons_per_atom": 3.5, "centre_eV": -3.15, "lower_mark_eV": -6.5, "upper_mark_eV": -1.3}}, "states_at_the_fermi_level_per_eV_per_atom": 0.075, "mean_states_per_eV_per_atom_in_ranges_from_the_fermi_level": {"−1.5 to 0 eV": 0.23, "−0.3 to 0 eV": 0.063, "0 to 0.3 eV": 0.14, "0 to 1.5 eV": 0.36}, "shares_at_the_fermi_level_percent": {"Ge 4p": 44, "Ho 5d": 38, "Ge 4s": 4, "Zn 3d": 2, "the rest": 13}, "states_at_the_fermi_level_per_eV_per_atom_of_its_element": {"Ho 5d": 0.11, "Zn 3d": 0.004, "Ge 4s": 0.007, "Ge 4p": 0.082}}, "ground_state": {"method": "r²SCAN", "program": "our DFT code", "energy_above_hull_meV_per_atom": 0, "magnetic_order_without_4f_moments": "none"}, "notes_on_the_results": {"notes": ["Within 1.5 eV of the Fermi level the density of states, per eV and atom and averaged over about 0.1 eV, is highest (0.49) at +0.85 eV. Within 1.5 eV of the Fermi level it is lowest (0.060) at −0.05 eV."]}, "run_times": {"this_property": ["Our DFT code, r²SCAN single point with density of states (30 atoms, 243 k-points, 1,280-point k-mesh for the density of states): 17 min on 16 vCPUs (AMD EPYC)."]}}